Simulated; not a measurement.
{"formula": "HfNb4Sb4", "space_group": "I4/m", "property": "orbital make-up of the electronic states", "method": {"name": "r²SCAN, with Löwdin's projections of the states", "program": "our DFT code", "known_error": "In our tests on 61 crystals, our DFT code and VASP agreed within 0.05 eV on a centre and 1 point on a share nine times in ten, but another choice of orbitals often changes a share by 10 to 60% of itself, and typically moves a centre by 0.1 eV, or by 0.3 for an early metal's d and 0.7 for a metal's p."}, "notes": ["Our DFT code projects the states on free atoms' orbitals, made orthogonal by Löwdin's method, and our own script averages over energy, so counts and shares are approximate.", "A shell's centre is the mean energy of the middle 80% of its filled states, over all its element's atoms, and its marks are the means around their 10% and 90% points. Its count includes its share of the bonds, so a formally empty shell has one too.", "Energies are from the Fermi level, and states are counted down to −17 eV. A shell may have gaps between its marks, so its centre is a mean and needn't be a level. Weight in a distant band can pull a mark far out, and the centre too.", "Densities of states are of both spins, and are converged to about 5%, except beside narrow peaks and in dips. Those at the Fermi level are averaged over about 0.1 eV, so beside a steep edge they take in its tail.", "The rest of the states lies in shells that aren't named, such as most elements' outer s, or in no orbital, as between the atoms. Most metals' empty p shells aren't projected on, so their neighbours' counts and shares take in part of that weight.", "These states are calculated without spin–orbit coupling, which would split Hf 5d and Sb 5p."], "values": {"filled_shells": {"Hf 5d": {"electrons_per_atom": 3.0, "centre_eV": -1.67, "lower_mark_eV": -5.3, "upper_mark_eV": -0.4}, "Nb 4d": {"electrons_per_atom": 4.4, "centre_eV": -1.89, "lower_mark_eV": -5.4, "upper_mark_eV": -0.4}, "Sb 5s": {"electrons_per_atom": 1.5, "centre_eV": -9.52, "lower_mark_eV": -10.7, "upper_mark_eV": -5.0}, "Sb 5p": {"electrons_per_atom": 3.3, "centre_eV": -3.09, "lower_mark_eV": -5.1, "upper_mark_eV": -1.2}}, "states_at_the_fermi_level_per_eV_per_atom": 0.43, "mean_states_per_eV_per_atom_in_ranges_from_the_fermi_level": {"−1.5 to 0 eV": 0.97, "−0.3 to 0 eV": 0.6, "0 to 0.3 eV": 0.44, "0 to 1.5 eV": 0.48}, "shares_at_the_fermi_level_percent": {"Nb 4d": 71, "Sb 5p": 12, "Hf 5d": 11, "Sb 5s": 1, "the rest": 4}, "states_at_the_fermi_level_per_eV_per_atom_of_its_element": {"Hf 5d": 0.44, "Nb 4d": 0.69, "Sb 5s": 0.014, "Sb 5p": 0.12}}, "structure": {"cell": {"a": 10.485, "c": 3.577}, "sites": [["Hf", "2a", 0, 0, 0], ["Nb", "8h", 0.3064, 0.3655, 0], ["Sb", "8h", 0.0505, 0.2899, 0]], "relaxed_in": "r²SCAN", "starting_structure": "a calculated one, made by putting other elements into a structure from the Materials Project or the Crystallography Open Database and relaxing it with the learned potential PET-OMat"}, "ground_state": {"method": "r²SCAN", "program": "our DFT code", "energy_above_hull_meV_per_atom": 52, "magnetic_order": "none"}, "notes_on_the_results": {"notes": ["Within 1.5 eV of the Fermi level the density of states, per eV and atom and averaged over about 0.1 eV, is highest (1.31) at −0.90 eV. Within 1.5 eV of the Fermi level it is lowest (0.31) at +0.40 eV."]}, "run_times": {"this_property": ["Our DFT code, r²SCAN single point with density of states (9 atoms, 11×11×11 k-mesh, 19×19×19 k-mesh for the density of states): 72 s on 16 vCPUs (AMD EPYC)."]}}